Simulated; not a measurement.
{"series": "Core levels of the products of the adsorption of ClF3 on monoclinic HfO₂(-111)", "what_changes": "how the surface is ended", "about": "These values are gathered from the members' own records, and the series may have further members that aren't given here. A pair of members is compared in the methods that have both. The methods disagree on it if two put it in opposite orders, each by more than any stated margin, and it's otherwise too close to tell if one is within that margin. Signs are counted likewise. A percentage is null where the mean size is within the margin. Agreement between methods doesn't show that they're right.", "quantities": [{"quantity": "F 1s binding energy from the clean face's vacuum level, in eV", "methods_and_checks": ["Plane-wave PAW DFT in VASP 6.6.1, as the difference of total energies with and without a core hole, corrected on a surface for the hole's periodic images. Each functional takes the same structure, which r²SCAN+rVV10 in our DFT code relaxed, mostly from a learned potential's proposal. Each element's binding energies are tied to one measured line, so the functionals' agreement on their size shows little, and it's their changes between members that test them. The runs have a frozen core, and on our test molecules r²SCAN's 2p shifts of Al, Si, P and S were on average 6 to 7% larger than all-electron PySCF's, by up to 0.6 eV, and some metals' were off by as large a share or more. A small shift whose initial- and final-state parts nearly cancel can be off by a larger one. A member with unlike atoms of an element gives the sort that its note names. Unless the quantity names an element, that atom can be of another element from one member to the next, as the one that binds comes first. Outside metals each face has its own zero, its vacuum level, so a change of binding energy between faces includes that of their potentials, and spectra wouldn't show it as it stands. Members can differ in their site and coverage, and their own records have the known errors."], "members": [{"member": "bare monoclinic HfO₂(-111)", "note": "1s of F, bonded to 3 Hf of the surface; its sort is unchecked against measurements", "r²SCAN": 690.76, "HSE06": 690.69, "PBEsol": 690.7}, {"member": "hydroxylated monoclinic HfO₂(-111), with 2.3 terminal OH and 2.3 bridging OH per nm²", "note": "1s of F, bonded to 2 Hf of the surface; its sort is unchecked against measurements", "r²SCAN": 689.88, "HSE06": 689.82, "PBEsol": 689.84}], "agreement": {"margin": 0.1, "all methods": {"on_each_member's_sign": {"agree": 2, "disagree": 0}, "on_each_pair's_order": {"agree": 1, "disagree": 0}}, "HSE06 against r²SCAN": {"on_each_member's_sign": {"agree": 2, "disagree": 0}, "on_each_pair's_order": {"agree": 1, "disagree": 0}, "mean_difference": -0.065, "mean_absolute_difference_as_percent_of_the_mean_size": 0.0, "mean_absolute_difference_in_changes_between_members_as_percent_of_their_mean_size": 1.1}, "PBEsol against r²SCAN": {"on_each_member's_sign": {"agree": 2, "disagree": 0}, "on_each_pair's_order": {"agree": 1, "disagree": 0}, "mean_difference": -0.05, "mean_absolute_difference_as_percent_of_the_mean_size": 0.0, "mean_absolute_difference_in_changes_between_members_as_percent_of_their_mean_size": 2.3}}}, {"quantity": "shift from free ClF3's F bonded to Cl, in eV", "methods_and_checks": ["Plane-wave PAW DFT in VASP 6.6.1, as the difference of total energies with and without a core hole, corrected on a surface for the hole's periodic images. Each functional takes the same structure, which r²SCAN+rVV10 in our DFT code relaxed, mostly from a learned potential's proposal. Each element's binding energies are tied to one measured line, so the functionals' agreement on their size shows little, and it's their changes between members that test them. The runs have a frozen core, and on our test molecules r²SCAN's 2p shifts of Al, Si, P and S were on average 6 to 7% larger than all-electron PySCF's, by up to 0.6 eV, and some metals' were off by as large a share or more. A small shift whose initial- and final-state parts nearly cancel can be off by a larger one. A member with unlike atoms of an element gives the sort that its note names. Unless the quantity names an element, that atom can be of another element from one member to the next, as the one that binds comes first. Outside metals each face has its own zero, its vacuum level, so a change of binding energy between faces includes that of their potentials, and spectra wouldn't show it as it stands. Members can differ in their site and coverage, and their own records have the known errors."], "members": [{"member": "bare monoclinic HfO₂(-111)", "note": "1s of F, bonded to 3 Hf of the surface; counted from free ClF3's F bonded to Cl (the mean of 3 such atoms, at 693.16 eV in r²SCAN, which lie from 692.35 to 694.77); its sort is unchecked against measurements", "r²SCAN": -2.4, "HSE06": -2.43, "PBEsol": -2.48}, {"member": "hydroxylated monoclinic HfO₂(-111), with 2.3 terminal OH and 2.3 bridging OH per nm²", "note": "1s of F, bonded to 2 Hf of the surface; counted from free ClF3's F bonded to Cl (the mean of 3 such atoms, at 693.16 eV in r²SCAN, which lie from 692.35 to 694.77); its sort is unchecked against measurements", "r²SCAN": -3.29, "HSE06": -3.29, "PBEsol": -3.33}], "agreement": {"margin": 0.1, "all methods": {"on_each_member's_sign": {"agree": 2, "disagree": 0}, "on_each_pair's_order": {"agree": 1, "disagree": 0}}, "HSE06 against r²SCAN": {"on_each_member's_sign": {"agree": 2, "disagree": 0}, "on_each_pair's_order": {"agree": 1, "disagree": 0}, "mean_difference": -0.015, "mean_absolute_difference_as_percent_of_the_mean_size": 0.5, "mean_absolute_difference_in_changes_between_members_as_percent_of_their_mean_size": 3.4}, "PBEsol against r²SCAN": {"on_each_member's_sign": {"agree": 2, "disagree": 0}, "on_each_pair's_order": {"agree": 1, "disagree": 0}, "mean_difference": -0.06, "mean_absolute_difference_as_percent_of_the_mean_size": 2.1, "mean_absolute_difference_in_changes_between_members_as_percent_of_their_mean_size": 4.5}}}, {"quantity": "shift from the substrate's own line, of a surface atom that the species has changed, in eV", "methods_and_checks": ["Plane-wave PAW DFT in VASP 6.6.1, as the difference of total energies with and without a core hole, corrected on a surface for the hole's periodic images. Each functional takes the same structure, which r²SCAN+rVV10 in our DFT code relaxed, mostly from a learned potential's proposal. Each element's binding energies are tied to one measured line, so the functionals' agreement on their size shows little, and it's their changes between members that test them. The runs have a frozen core, and on our test molecules r²SCAN's 2p shifts of Al, Si, P and S were on average 6 to 7% larger than all-electron PySCF's, by up to 0.6 eV, and some metals' were off by as large a share or more. A small shift whose initial- and final-state parts nearly cancel can be off by a larger one. A member with unlike atoms of an element gives the sort that its note names. Unless the quantity names an element, that atom can be of another element from one member to the next, as the one that binds comes first. Outside metals each face has its own zero, its vacuum level, so a change of binding energy between faces includes that of their potentials, and spectra wouldn't show it as it stands. Members can differ in their site and coverage, and their own records have the known errors."], "members": [{"member": "bare monoclinic HfO₂(-111)", "note": "4f7/2 of surface Hf bonded to 5 O, and to 2 F of the species; its sort is unchecked against measurements", "r²SCAN": 0.28, "HSE06": 0.3, "PBEsol": 0.26}, {"member": "hydroxylated monoclinic HfO₂(-111), with 2.3 terminal OH and 2.3 bridging OH per nm²", "note": "4f7/2 of surface Hf bonded to 6 O, and to F of the species; its sort is unchecked against measurements", "r²SCAN": 0.18, "HSE06": 0.18, "PBEsol": 0.17}], "agreement": {"margin": 0.1, "all methods": {"on_each_member's_sign": {"agree": 2, "disagree": 0}, "on_each_pair's_order": {"agree": 0, "disagree": 0, "too_close_to_tell": 1}}, "HSE06 against r²SCAN": {"on_each_member's_sign": {"agree": 2, "disagree": 0}, "on_each_pair's_order": {"agree": 0, "disagree": 0, "too_close_to_tell": 1}, "mean_difference": 0.01, "mean_absolute_difference_as_percent_of_the_mean_size": 4.3, "mean_absolute_difference_in_changes_between_members_as_percent_of_their_mean_size": 20.0}, "PBEsol against r²SCAN": {"on_each_member's_sign": {"agree": 2, "disagree": 0}, "on_each_pair's_order": {"agree": 0, "disagree": 0, "too_close_to_tell": 1}, "mean_difference": -0.015, "mean_absolute_difference_as_percent_of_the_mean_size": 6.5, "mean_absolute_difference_in_changes_between_members_as_percent_of_their_mean_size": 10.0}}}]}